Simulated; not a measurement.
{"material": "amorphous Si₃N₄ on 4H-SiC", "family": "amorphous insulators on GaN and silicon carbide", "design": {"channel": "4H-SiC", "host": "Si", "guest": "Si", "share": 0.4, "nitrogen": 1}, "what": "one periodic stack of amorphous Si₃N₄ and 4H-SiC(0001), with two interfaces", "formula": "C120H24N80Si174", "method": "Quenched from the melt with the learned potential PET-MAD, and partly relaxed in r²SCAN with the channel's inner planes held. The barriers use this stack's line-up, HSE06 edges for the channel, and dielectric-dependent PBE0 edges for the vibrating glass. The channel is two mirrored halves, whose backs are capped with hydrogen and face each other across a gap.", "check_against_measurements": {"summary": "Barriers for holes were compared with 18 photoemission values from three groups, mostly of simple oxides on GaN. A change of insulator within one group's values was 0.63 eV off, against 1.03 eV for predicting no change, but among the metal oxides alone it was hardly better than predicting no change. Barriers for electrons failed the same check (1.6 eV off, no better than no change), and oxynitrides, the interface's own dipole and the other properties are unchecked.", "properties": {"barrier for holes": {"bar": "missed, with an error in a change of 0.63 eV, where 0.5 was allowed and predicting no change gives 1.03", "least_change_taken_as_resolved": "0.65 eV"}}, "failed": {"barrier for electrons": "an error in a change of 1.63 eV, against a bar of 0.50 and 1.60 for predicting no change"}}, "known_limit": "Against 12 measured cases on GaN and SiC, ten of this method's conduction edges were within about 0.8 eV, as often high as low. MgO's was about 3 eV too low, and that of an oxide of Al and Ti 1.5 eV too high. So a change in the barrier for electrons between insulators was no better than predicting none.", "caveats": ["By our own rule, a cell is partly crystallised if its cations' strongest Bragg peak is over half a perfect crystal's. Glassy ones have 0.15 to 0.4 of it, and some lie between.", "The hybrid's gaps of these glasses can miss those of real films by about 2 eV either way. Silica's is 9.9 eV against a measured 8.9 (Afanas'ev and Stesmans, 2000), and MgO's barriers on GaN are 2.3 eV for holes and 0.1 for electrons, against a measured 1.2 and 2.8 (Supardan and colleagues, 2019)."], "quench_ps": 13.8, "partly_crystallised": false, "strongest_bragg_peak_of_the_cations": 0.16, "barriers_ev": {"electrons": 1.687, "holes": -0.169}, "r2scan_gap_at_one_k_point_ev": 0.142, "largest_force_left_ev_angstrom": 0.046, "structure_from_learned_potential": {"lattice_angstrom": [[9.228, 5.328, 0.0], [-9.228, 5.328, 0.0], [0.0, 0.0, 44.604]], "sites_fractional": [["Si", 0.9896, 0.4956, 0.6156], ["Si", 0.1735, 0.8352, 0.6136], ["Si", 0.0011, 0.0018, 0.6133], ["Si", 0.1649, 0.3329, 0.614], ["Si", 0.3285, 0.6626, 0.6169], ["Si", 0.3328, 0.1709, 0.6125], ["Si", 0.4983, 0.5003, 0.6159], ["Si", 0.6559, 0.835, 0.6184], ["Si", 0.5023, 0.0052, 0.614], ["Si", 0.664, 0.3341, 0.6148], ["Si", 0.8449, 0.6778, 0.6174], ["Si", 0.8338, 0.1656, 0.613], ["C", 0.1631, 0.662, 0.6017], ["C", 0.3363, 0.0045, 0.5997], ["C", 0.1656, 0.1683, 0.5989], ["C", 0.3328, 0.5007, 0.6009], ["C", 0.4943, 0.8333, 0.6011], ["C", 0.5014, 0.3379, 0.6], ["C", 0.6688, 0.6717, 0.6046], ["C", 0.8286, 0.996, 0.6013], ["C", 0.669, 0.1699, 0.5995], ["C", 0.8296, 0.5043, 0.6011], ["C", 0.0055, 0.8378, 0.6], ["C", 0.9996, 0.3352, 0.6002], ["Si", 0.166, 0.6651, 0.5586], ["Si", 0.3339, 0.0007, 0.5576], ["Si", 0.1665, 0.1669, 0.5573], ["Si", 0.3332, 0.5003, 0.5584], ["Si", 0.499, 0.8331, 0.5586], ["Si", 0.5008, 0.3348, 0.5579], ["Si", 0.6673, 0.6679, 0.5596], ["Si", 0.8315, 0.9984, 0.5584], ["Si", 0.6671, 0.1672, 0.5577], ["Si", 0.8324, 0.5011, 0.5585], ["Si", 0.0008, 0.8339, 0.5579], ["Si", 0.0002, 0.3342, 0.5579], ["C", 0.1667, 0.5, 0.5439], ["C", 0.3333, 0.8333, 0.5439], ["C", 0.1667, 1.0, 0.5439], ["C", 0.3333, 0.3333, 0.5439], ["C", 0.5, 0.6667, 0.5439], ["C", 0.5, 0.1667, 0.5439], ["C", 0.6667, 0.5, 0.5439], ["C", 0.8333, 0.8333, 0.5439], ["C", 0.6667, 1.0, 0.5439], ["C", 0.8333, 0.3333, 0.5439], ["C", 0.0, 0.6667, 0.5439], ["C", 0.0, 0.1667, 0.5439], ["Si", 0.1667, 0.5, 0.5015], ["Si", 0.3333, 0.8333, 0.5015], ["Si", 0.1667, 1.0, 0.5015], ["Si", 0.3333, 0.3333, 0.5015], ["Si", 0.5, 0.6667, 0.5015], ["Si", 0.5, 0.1667, 0.5015], ["Si", 0.6667, 0.5, 0.5015], ["Si", 0.8333, 0.8333, 0.5015], ["Si", 0.6667, 1.0, 0.5015], ["Si", 0.8333, 0.3333, 0.5015], ["Si", 0.0, 0.6667, 0.5015], ["Si", 0.0, 0.1667, 0.5015], ["C", 0.1667, 0.6667, 0.4874], ["C", 0.3333, 0.0, 0.4874], ["C", 0.1667, 0.1667, 0.4874], ["C", 0.3333, 0.5, 0.4874], ["C", 0.5, 0.8333, 0.4874], ["C", 0.5, 0.3333, 0.4874], ["C", 0.6667, 0.6667, 0.4874], ["C", 0.8333, 0.0, 0.4874], ["C", 0.6667, 0.1667, 0.4874], ["C", 0.8333, 0.5, 0.4874], ["C", 0.0, 0.8333, 0.4874], ["C", 0.0, 0.3333, 0.4874], ["Si", 0.1667, 0.6667, 0.445], ["Si", 0.3333, 0.0, 0.445], ["Si", 0.1667, 0.1667, 0.445], ["Si", 0.3333, 0.5, 0.445], ["Si", 0.5, 0.8333, 0.445], ["Si", 0.5, 0.3333, 0.445], ["Si", 0.6667, 0.6667, 0.445], ["Si", 0.8333, 0.0, 0.445], ["Si", 0.6667, 0.1667, 0.445], ["Si", 0.8333, 0.5, 0.445], ["Si", 0.0, 0.8333, 0.445], ["Si", 0.0, 0.3333, 0.445], ["C", 1.0, 0.5, 0.4311], ["C", 0.1667, 0.8333, 0.4311], ["C", 0.0, 0.0, 0.4311], ["C", 0.1667, 0.3333, 0.4311], ["C", 0.3333, 0.6667, 0.4311], ["C", 0.3333, 0.1667, 0.4311], ["C", 0.5, 0.5, 0.4311], ["C", 0.6667, 0.8333, 0.4311], ["C", 0.5, 1.0, 0.4311], ["C", 0.6667, 0.3333, 0.4311], ["C", 0.8333, 0.6667, 0.4311], ["C", 0.8333, 0.1667, 0.4311], ["Si", 1.0, 0.5, 0.3886], ["Si", 0.1667, 0.8333, 0.3886], ["Si", 0.0, 0.0, 0.3886], ["Si", 0.1667, 0.3333, 0.3886], ["Si", 0.3333, 0.6667, 0.3886], ["Si", 0.3333, 0.1667, 0.3886], ["Si", 0.5, 0.5, 0.3886], ["Si", 0.6667, 0.8333, 0.3886], ["Si", 0.5, 1.0, 0.3886], ["Si", 0.6667, 0.3333, 0.3886], ["Si", 0.8333, 0.6667, 0.3886], ["Si", 0.8333, 0.1667, 0.3886], ["C", 0.1667, 0.6667, 0.3745], ["C", 0.3333, 0.0, 0.3745], ["C", 0.1667, 0.1667, 0.3745], ["C", 0.3333, 0.5, 0.3745], ["C", 0.5, 0.8333, 0.3745], ["C", 0.5, 0.3333, 0.3745], ["C", 0.6667, 0.6667, 0.3745], ["C", 0.8333, 0.0, 0.3745], ["C", 0.6667, 0.1667, 0.3745], ["C", 0.8333, 0.5, 0.3745], ["C", 0.0, 0.8333, 0.3745], ["C", 0.0, 0.3333, 0.3745], ["H", 0.1667, 0.6667, 0.3505], ["H", 0.3333, 0.0, 0.3505], ["H", 0.1667, 0.1667, 0.3505], ["H", 0.3333, 0.5, 0.3505], ["H", 0.5, 0.8333, 0.3505], ["H", 0.5, 0.3333, 0.3505], ["H", 0.6667, 0.6667, 0.3505], ["H", 0.8333, 0.0, 0.3505], ["H", 0.6667, 0.1667, 0.3505], ["H", 0.8333, 0.5, 0.3505], ["H", 0.0, 0.8333, 0.3505], ["H", 0.0, 0.3333, 0.3505], ["Si", 0.0016, 0.4996, 0.0015], ["Si", 0.1652, 0.8349, 0.998], ["Si", 0.0061, 0.0084, 0.9988], ["Si", 0.1746, 0.3394, 0.002], ["Si", 0.3322, 0.6654, 0.0009], ["Si", 0.3384, 0.1691, 0.0019], ["Si", 0.5062, 0.5052, 0.001], ["Si", 0.6581, 0.8343, 0.9964], ["Si", 0.4968, 0.9989, 0.9994], ["Si", 0.6742, 0.348, 0.9965], ["Si", 0.8411, 0.6769, 0.0006], ["Si", 0.8373, 0.1709, 0.007], ["C", 0.1667, 0.669, 0.0137], ["C", 0.3337, 0.9995, 0.0143], ["C", 0.1709, 0.1713, 0.0152], ["C", 0.339, 0.5037, 0.0159], ["C", 0.4994, 0.8354, 0.014], ["C", 0.5069, 0.3379, 0.0135], ["C", 0.6712, 0.6756, 0.0137], ["C", 0.831, 0.9992, 0.0116], ["C", 0.6691, 0.1733, 0.0109], ["C", 0.8369, 0.5048, 0.0143], ["C", 0.005, 0.8414, 0.0139], ["C", 0.0044, 0.3346, 0.016], ["Si", 0.1667, 0.6679, 0.0563], ["Si", 0.3325, 0.9986, 0.0564], ["Si", 0.1675, 0.1672, 0.0569], ["Si", 0.3348, 0.5006, 0.0573], ["Si", 0.4996, 0.833, 0.0563], ["Si", 0.502, 0.3348, 0.0562], ["Si", 0.6672, 0.669, 0.0561], ["Si", 0.8325, 0.9982, 0.0564], ["Si", 0.6663, 0.1684, 0.0563], ["Si", 0.8335, 0.501, 0.0564], ["Si", 0.0015, 0.8349, 0.0562], ["Si", 0.0011, 0.3337, 0.058], ["C", 0.1667, 0.5, 0.0704], ["C", 0.3333, 0.8333, 0.0704], ["C", 0.1667, 1.0, 0.0704], ["C", 0.3333, 0.3333, 0.0704], ["C", 0.5, 0.6667, 0.0704], ["C", 0.5, 0.1667, 0.0704], ["C", 0.6667, 0.5, 0.0704], ["C", 0.8333, 0.8333, 0.0704], ["C", 0.6667, 1.0, 0.0704], ["C", 0.8333, 0.3333, 0.0704], ["C", 0.0, 0.6667, 0.0704], ["C", 0.0, 0.1667, 0.0704], ["Si", 0.1667, 0.5, 0.1129], ["Si", 0.3333, 0.8333, 0.1129], ["Si", 0.1667, 1.0, 0.1129], ["Si", 0.3333, 0.3333, 0.1129], ["Si", 0.5, 0.6667, 0.1129], ["Si", 0.5, 0.1667, 0.1129], ["Si", 0.6667, 0.5, 0.1129], ["Si", 0.8333, 0.8333, 0.1129], ["Si", 0.6667, 1.0, 0.1129], ["Si", 0.8333, 0.3333, 0.1129], ["Si", 0.0, 0.6667, 0.1129], ["Si", 0.0, 0.1667, 0.1129], ["C", 0.1667, 0.6667, 0.127], ["C", 0.3333, 0.0, 0.127], ["C", 0.1667, 0.1667, 0.127], ["C", 0.3333, 0.5, 0.127], ["C", 0.5, 0.8333, 0.127], ["C", 0.5, 0.3333, 0.127], ["C", 0.6667, 0.6667, 0.127], ["C", 0.8333, 0.0, 0.127], ["C", 0.6667, 0.1667, 0.127], ["C", 0.8333, 0.5, 0.127], ["C", 0.0, 0.8333, 0.127], ["C", 0.0, 0.3333, 0.127], ["Si", 0.1667, 0.6667, 0.1694], ["Si", 0.3333, 0.0, 0.1694], ["Si", 0.1667, 0.1667, 0.1694], ["Si", 0.3333, 0.5, 0.1694], ["Si", 0.5, 0.8333, 0.1694], ["Si", 0.5, 0.3333, 0.1694], ["Si", 0.6667, 0.6667, 0.1694], ["Si", 0.8333, 0.0, 0.1694], ["Si", 0.6667, 0.1667, 0.1694], ["Si", 0.8333, 0.5, 0.1694], ["Si", 0.0, 0.8333, 0.1694], ["Si", 0.0, 0.3333, 0.1694], ["C", 1.0, 0.5, 0.1833], ["C", 0.1667, 0.8333, 0.1833], ["C", 0.0, 0.0, 0.1833], ["C", 0.1667, 0.3333, 0.1833], ["C", 0.3333, 0.6667, 0.1833], ["C", 0.3333, 0.1667, 0.1833], ["C", 0.5, 0.5, 0.1833], ["C", 0.6667, 0.8333, 0.1833], ["C", 0.5, 1.0, 0.1833], ["C", 0.6667, 0.3333, 0.1833], ["C", 0.8333, 0.6667, 0.1833], ["C", 0.8333, 0.1667, 0.1833], ["Si", 1.0, 0.5, 0.2258], ["Si", 0.1667, 0.8333, 0.2258], ["Si", 0.0, 0.0, 0.2258], ["Si", 0.1667, 0.3333, 0.2258], ["Si", 0.3333, 0.6667, 0.2258], ["Si", 0.3333, 0.1667, 0.2258], ["Si", 0.5, 0.5, 0.2258], ["Si", 0.6667, 0.8333, 0.2258], ["Si", 0.5, 1.0, 0.2258], ["Si", 0.6667, 0.3333, 0.2258], ["Si", 0.8333, 0.6667, 0.2258], ["Si", 0.8333, 0.1667, 0.2258], ["C", 0.1667, 0.6667, 0.2399], ["C", 0.3333, 0.0, 0.2399], ["C", 0.1667, 0.1667, 0.2399], ["C", 0.3333, 0.5, 0.2399], ["C", 0.5, 0.8333, 0.2399], ["C", 0.5, 0.3333, 0.2399], ["C", 0.6667, 0.6667, 0.2399], ["C", 0.8333, 0.0, 0.2399], ["C", 0.6667, 0.1667, 0.2399], ["C", 0.8333, 0.5, 0.2399], ["C", 0.0, 0.8333, 0.2399], ["C", 0.0, 0.3333, 0.2399], ["H", 0.1667, 0.6667, 0.2639], ["H", 0.3333, 0.0, 0.2639], ["H", 0.1667, 0.1667, 0.2639], ["H", 0.3333, 0.5, 0.2639], ["H", 0.5, 0.8333, 0.2639], ["H", 0.5, 0.3333, 0.2639], ["H", 0.6667, 0.6667, 0.2639], ["H", 0.8333, 0.0, 0.2639], ["H", 0.6667, 0.1667, 0.2639], ["H", 0.8333, 0.5, 0.2639], ["H", 0.0, 0.8333, 0.2639], ["H", 0.0, 0.3333, 0.2639], ["Si", 0.8563, 0.7121, 0.7827], ["Si", 0.8173, 0.1398, 0.7187], ["Si", 0.2997, 0.7977, 0.8392], ["N", 0.8249, 0.1252, 0.7586], ["N", 0.9833, 0.1659, 0.7038], ["N", 0.6632, 0.9834, 0.7083], ["N", 0.424, 0.1357, 0.7034], ["N", 0.2515, 0.3556, 0.8497], ["N", 0.706, 0.6039, 0.7594], ["N", 0.4768, 0.9926, 0.9613], ["N", 0.6421, 0.0535, 0.9061], ["N", 0.4695, 0.4923, 0.6553], ["N", 0.1131, 0.0874, 0.7457], ["Si", 0.8303, 0.9237, 0.8315], ["Si", 0.1389, 0.2357, 0.7253], ["Si", 0.9646, 0.6337, 0.8394], ["Si", 0.3527, 0.5362, 0.8372], ["N", 0.7719, 0.5523, 0.8477], ["N", 0.6, 0.3438, 0.7369], ["N", 0.494, 0.3396, 0.8232], ["Si", 0.0824, 0.2094, 0.8394], ["N", 0.5541, 0.6569, 0.7087], ["Si", 0.8856, 0.4657, 0.7847], ["Si", 0.5213, 0.5249, 0.8909], ["Si", 0.9994, 0.4868, 0.8946], ["N", 0.5314, 0.5264, 0.9626], ["N", 0.9738, 0.8505, 0.9126], ["N", 0.564, 0.8289, 0.7623], ["Si", 0.6613, 0.3771, 0.8288], ["N", 0.7054, 0.3916, 0.7916], ["N", 0.0305, 0.0477, 0.9619], ["N", 0.2487, 0.6487, 0.7499], ["N", 0.35, 0.5457, 0.7979], ["N", 0.6548, 0.3069, 0.6543], ["Si", 0.2397, 0.7366, 0.6749], ["Si", 0.0084, 0.0173, 0.9237], ["Si", 0.9913, 0.9193, 0.7295], ["Si", 0.9984, 0.1584, 0.6656], ["N", 0.311, 0.6566, 0.8564], ["N", 0.4294, 0.5898, 0.911], ["N", 0.2779, 0.1176, 0.8599], ["Si", 0.1661, 0.4896, 0.9477], ["N", 0.0055, 0.4668, 0.9644], ["N", 0.8503, 0.6839, 0.9625], ["N", 0.6874, 0.626, 0.9106], ["N", 0.8495, 0.1709, 0.652], ["Si", 0.6964, 0.6595, 0.8414], ["N", 0.923, 0.4782, 0.7474], ["N", 0.3023, 0.3078, 0.7053], ["N", 0.937, 0.5762, 0.9181], ["N", 0.1313, 0.3487, 0.7517], ["Si", 0.0535, 0.8809, 0.6662], ["Si", 0.0971, 0.5844, 0.7332], ["N", 0.1824, 0.8364, 0.652], ["N", 0.2988, 0.9706, 0.7521], ["N", 0.7934, 0.5513, 0.7031], ["N", 0.5187, 0.5755, 0.8535], ["N", 0.9965, 0.8399, 0.763], ["N", 0.408, 0.8257, 0.9104], ["N", 0.0863, 0.6359, 0.6977], ["N", 0.3289, 0.1582, 0.9637], ["N", 0.3497, 0.1918, 0.6509], ["Si", 0.6081, 0.0705, 0.8292], ["N", 0.8998, 0.714, 0.6556], ["N", 0.109, 0.2437, 0.8012], ["N", 0.4546, 0.9655, 0.8524], ["N", 0.184, 0.3452, 0.9631], ["N", 0.9426, 0.4692, 0.6538], ["Si", 0.5436, 0.9285, 0.6781], ["Si", 0.4689, 0.9872, 0.8905], ["Si", 0.3683, 0.9661, 0.7865], ["Si", 0.4841, 0.1667, 0.6665], ["N", 0.9359, 0.2119, 0.8597], ["N", 0.0176, 0.0207, 0.8385], ["Si", 0.2636, 0.3735, 0.7794], ["Si", 0.8055, 0.8137, 0.8988], ["Si", 0.8281, 0.1445, 0.8961], ["N", 0.7613, 0.8148, 0.8632], ["N", 0.3236, 0.6332, 0.9631], ["N", 0.1631, 0.8452, 0.9581], ["Si", 0.32, 0.3252, 0.6668], ["N", 0.6128, 0.8229, 0.9567], ["N", 0.7264, 0.0011, 0.8179], ["N", 0.3235, 0.6538, 0.6569], ["N", 0.0087, 0.0074, 0.6525], ["N", 0.7054, 0.2479, 0.8435], ["N", 0.2438, 0.0114, 0.8033], ["Si", 0.3029, 0.9617, 0.7138], ["N", 0.8832, 0.3163, 0.9118], ["N", 0.3972, 0.3397, 0.7632], ["Si", 0.5884, 0.421, 0.7701], ["Si", 0.381, 0.3001, 0.8509], ["N", 0.9394, 0.3559, 0.8019], ["Si", 0.6401, 0.8287, 0.7268], ["Si", 0.1623, 0.9906, 0.7694], ["N", 0.1754, 0.1627, 0.915], ["Si", 0.3303, 0.0058, 0.9472], ["N", 0.8103, 0.8356, 0.7219], ["Si", 0.4776, 0.6414, 0.9471], ["Si", 0.3277, 0.6557, 0.8953], ["Si", 0.3724, 0.6992, 0.7764], ["Si", 0.4912, 0.6499, 0.6715], ["N", 0.7961, 0.2802, 0.7039], ["Si", 0.4233, 0.2733, 0.7264], ["N", 0.5529, 0.0626, 0.7924], ["N", 0.16, 0.3072, 0.6529], ["N", 0.1632, 0.5303, 0.9103], ["Si", 0.9272, 0.5947, 0.6766], ["N", 0.1079, 0.9102, 0.703], ["Si", 0.6911, 0.5518, 0.9455], ["Si", 0.6678, 0.9982, 0.78], ["N", 0.5089, 0.0264, 0.6528], ["Si", 0.198, 0.1995, 0.952], ["Si", 0.7695, 0.4037, 0.7234], ["Si", 0.9873, 0.2575, 0.7776], ["Si", 0.8929, 0.3241, 0.8398], ["Si", 0.3172, 0.1661, 0.8961], ["N", 0.8587, 0.0062, 0.9088], ["N", 0.372, 0.8568, 0.6983], ["Si", 0.8605, 0.4177, 0.9398], ["Si", 0.7157, 0.6454, 0.7204], ["N", 0.6082, 0.8228, 0.6572], ["N", 0.9842, 0.4956, 0.8566], ["Si", 0.159, 0.9783, 0.8379], ["N", 0.9524, 0.6325, 0.8008], ["N", 0.3685, 0.0503, 0.9103], ["N", 0.4507, 0.3423, 0.8887], ["N", 0.3323, 0.7997, 0.8018], ["N", 0.7819, 0.7687, 0.8103], ["Si", 0.5529, 0.9241, 0.9354], ["Si", 0.9964, 0.7401, 0.9371], ["N", 0.1306, 0.8013, 0.8484], ["N", 0.7017, 0.3903, 0.9571], ["Si", 0.8099, 0.3007, 0.6656]]}, "structure_after_r2scan": {"lattice_angstrom": [[9.228, 5.328, 0.0], [-9.228, 5.328, 0.0], [0.0, 0.0, 44.604]], "sites_fractional": [["Si", 0.9856, 0.491, 0.6154], ["Si", 0.1701, 0.8309, 0.6134], ["Si", 0.9977, 0.9971, 0.613], ["Si", 0.1616, 0.3287, 0.6139], ["Si", 0.3248, 0.6586, 0.6164], ["Si", 0.3295, 0.1667, 0.6122], ["Si", 0.4939, 0.4954, 0.6157], ["Si", 0.6516, 0.8294, 0.6181], ["Si", 0.4993, 0.001, 0.6137], ["Si", 0.6604, 0.3295, 0.6146], ["Si", 0.8406, 0.6726, 0.617], ["Si", 0.8309, 0.1614, 0.6126], ["C", 0.1595, 0.6582, 0.6014], ["C", 0.3332, 0.0006, 0.5995], ["C", 0.1624, 0.1644, 0.5987], ["C", 0.3298, 0.4972, 0.6006], ["C", 0.4915, 0.8297, 0.6008], ["C", 0.4982, 0.3339, 0.5997], ["C", 0.6652, 0.667, 0.6044], ["C", 0.8258, 0.9921, 0.601], ["C", 0.6664, 0.1662, 0.5993], ["C", 0.8264, 0.5003, 0.6008], ["C", 0.0021, 0.8336, 0.5998], ["C", 0.9968, 0.3317, 0.6001], ["Si", 0.1654, 0.6644, 0.5585], ["Si", 0.3334, 0.0001, 0.5576], ["Si", 0.1661, 0.1662, 0.5573], ["Si", 0.3325, 0.4996, 0.5583], ["Si", 0.4985, 0.8326, 0.5585], ["Si", 0.5005, 0.3344, 0.5578], ["Si", 0.6666, 0.6669, 0.5596], ["Si", 0.8309, 0.9976, 0.5583], ["Si", 0.6668, 0.1667, 0.5576], ["Si", 0.8317, 0.5004, 0.5584], ["Si", 0.0004, 0.8334, 0.5579], ["Si", 1.0, 0.3338, 0.5579], ["C", 0.1667, 0.5, 0.5439], ["C", 0.3333, 0.8333, 0.5439], ["C", 0.1667, 1.0, 0.5439], ["C", 0.3333, 0.3333, 0.5439], ["C", 0.5, 0.6667, 0.5439], ["C", 0.5, 0.1667, 0.5439], ["C", 0.6667, 0.5, 0.5439], ["C", 0.8333, 0.8333, 0.5439], ["C", 0.6667, 1.0, 0.5439], ["C", 0.8333, 0.3333, 0.5439], ["C", 0.0, 0.6667, 0.5439], ["C", 0.0, 0.1667, 0.5439], ["Si", 0.1667, 0.5, 0.5015], ["Si", 0.3333, 0.8333, 0.5015], ["Si", 0.1667, 1.0, 0.5015], ["Si", 0.3333, 0.3333, 0.5015], ["Si", 0.5, 0.6667, 0.5015], ["Si", 0.5, 0.1667, 0.5015], ["Si", 0.6667, 0.5, 0.5015], ["Si", 0.8333, 0.8333, 0.5015], ["Si", 0.6667, 1.0, 0.5015], ["Si", 0.8333, 0.3333, 0.5015], ["Si", 0.0, 0.6667, 0.5015], ["Si", 0.0, 0.1667, 0.5015], ["C", 0.1667, 0.6667, 0.4874], ["C", 0.3333, 0.0, 0.4874], ["C", 0.1667, 0.1667, 0.4874], ["C", 0.3333, 0.5, 0.4874], ["C", 0.5, 0.8333, 0.4874], ["C", 0.5, 0.3333, 0.4874], ["C", 0.6667, 0.6667, 0.4874], ["C", 0.8333, 0.0, 0.4874], ["C", 0.6667, 0.1667, 0.4874], ["C", 0.8333, 0.5, 0.4874], ["C", 0.0, 0.8333, 0.4874], ["C", 0.0, 0.3333, 0.4874], ["Si", 0.1667, 0.6667, 0.445], ["Si", 0.3333, 0.0, 0.445], ["Si", 0.1667, 0.1667, 0.445], ["Si", 0.3333, 0.5, 0.445], ["Si", 0.5, 0.8333, 0.445], ["Si", 0.5, 0.3333, 0.445], ["Si", 0.6667, 0.6667, 0.445], ["Si", 0.8333, 0.0, 0.445], ["Si", 0.6667, 0.1667, 0.445], ["Si", 0.8333, 0.5, 0.445], ["Si", 0.0, 0.8333, 0.445], ["Si", 0.0, 0.3333, 0.445], ["C", 1.0, 0.5, 0.4311], ["C", 0.1667, 0.8333, 0.4311], ["C", 0.0, 0.0, 0.4311], ["C", 0.1667, 0.3333, 0.4311], ["C", 0.3333, 0.6667, 0.4311], ["C", 0.3333, 0.1667, 0.4311], ["C", 0.5, 0.5, 0.4311], ["C", 0.6667, 0.8333, 0.4311], ["C", 0.5, 1.0, 0.4311], ["C", 0.6667, 0.3333, 0.4311], ["C", 0.8333, 0.6667, 0.4311], ["C", 0.8333, 0.1667, 0.4311], ["Si", 1.0, 0.5, 0.3886], ["Si", 0.1667, 0.8333, 0.3886], ["Si", 0.0, 0.0, 0.3886], ["Si", 0.1667, 0.3333, 0.3886], ["Si", 0.3333, 0.6667, 0.3886], ["Si", 0.3333, 0.1667, 0.3886], ["Si", 0.5, 0.5, 0.3886], ["Si", 0.6667, 0.8333, 0.3886], ["Si", 0.5, 1.0, 0.3886], ["Si", 0.6667, 0.3333, 0.3886], ["Si", 0.8333, 0.6667, 0.3886], ["Si", 0.8333, 0.1667, 0.3886], ["C", 0.1667, 0.6667, 0.3745], ["C", 0.3333, 0.0, 0.3745], ["C", 0.1667, 0.1667, 0.3745], ["C", 0.3333, 0.5, 0.3745], ["C", 0.5, 0.8333, 0.3745], ["C", 0.5, 0.3333, 0.3745], ["C", 0.6667, 0.6667, 0.3745], ["C", 0.8333, 0.0, 0.3745], ["C", 0.6667, 0.1667, 0.3745], ["C", 0.8333, 0.5, 0.3745], ["C", 0.0, 0.8333, 0.3745], ["C", 0.0, 0.3333, 0.3745], ["H", 0.1667, 0.6667, 0.3505], ["H", 0.3333, 0.0, 0.3505], ["H", 0.1667, 0.1667, 0.3505], ["H", 0.3333, 0.5, 0.3505], ["H", 0.5, 0.8333, 0.3505], ["H", 0.5, 0.3333, 0.3505], ["H", 0.6667, 0.6667, 0.3505], ["H", 0.8333, 0.0, 0.3505], ["H", 0.6667, 0.1667, 0.3505], ["H", 0.8333, 0.5, 0.3505], ["H", 0.0, 0.8333, 0.3505], ["H", 0.0, 0.3333, 0.3505], ["Si", 0.0009, 0.4959, 0.0012], ["Si", 0.1644, 0.8318, 0.9976], ["Si", 0.005, 0.0051, 0.9984], ["Si", 0.1742, 0.3358, 0.0017], ["Si", 0.3314, 0.6623, 0.0003], ["Si", 0.3382, 0.1658, 0.0013], ["Si", 0.5059, 0.5022, 0.0006], ["Si", 0.6572, 0.8308, 0.9962], ["Si", 0.4962, 0.9959, 0.999], ["Si", 0.6742, 0.3449, 0.9962], ["Si", 0.8406, 0.674, 0.0002], ["Si", 0.8372, 0.1685, 0.0066], ["C", 0.1662, 0.6663, 0.0134], ["C", 0.3332, 0.9969, 0.0142], ["C", 0.1704, 0.168, 0.015], ["C", 0.3384, 0.5012, 0.0156], ["C", 0.4987, 0.8326, 0.0138], ["C", 0.506, 0.335, 0.0133], ["C", 0.6707, 0.6724, 0.0136], ["C", 0.8304, 0.9965, 0.0116], ["C", 0.6683, 0.1704, 0.011], ["C", 0.8368, 0.5024, 0.0141], ["C", 0.0043, 0.8387, 0.0137], ["C", 0.0045, 0.3321, 0.0161], ["Si", 0.1665, 0.6674, 0.056], ["Si", 0.3322, 0.998, 0.0562], ["Si", 0.1676, 0.1668, 0.0567], ["Si", 0.3348, 0.5, 0.0569], ["Si", 0.4993, 0.8324, 0.056], ["Si", 0.5018, 0.3343, 0.056], ["Si", 0.6672, 0.6685, 0.0559], ["Si", 0.8322, 0.998, 0.0563], ["Si", 0.6666, 0.1679, 0.0562], ["Si", 0.8335, 0.5005, 0.0562], ["Si", 0.0014, 0.8345, 0.056], ["Si", 0.0011, 0.3331, 0.0579], ["C", 0.1667, 0.5, 0.0704], ["C", 0.3333, 0.8333, 0.0704], ["C", 0.1667, 1.0, 0.0704], ["C", 0.3333, 0.3333, 0.0704], ["C", 0.5, 0.6667, 0.0704], ["C", 0.5, 0.1667, 0.0704], ["C", 0.6667, 0.5, 0.0704], ["C", 0.8333, 0.8333, 0.0704], ["C", 0.6667, 1.0, 0.0704], ["C", 0.8333, 0.3333, 0.0704], ["C", 0.0, 0.6667, 0.0704], ["C", 0.0, 0.1667, 0.0704], ["Si", 0.1667, 0.5, 0.1129], ["Si", 0.3333, 0.8333, 0.1129], ["Si", 0.1667, 1.0, 0.1129], ["Si", 0.3333, 0.3333, 0.1129], ["Si", 0.5, 0.6667, 0.1129], ["Si", 0.5, 0.1667, 0.1129], ["Si", 0.6667, 0.5, 0.1129], ["Si", 0.8333, 0.8333, 0.1129], ["Si", 0.6667, 1.0, 0.1129], ["Si", 0.8333, 0.3333, 0.1129], ["Si", 0.0, 0.6667, 0.1129], ["Si", 0.0, 0.1667, 0.1129], ["C", 0.1667, 0.6667, 0.127], ["C", 0.3333, 0.0, 0.127], ["C", 0.1667, 0.1667, 0.127], ["C", 0.3333, 0.5, 0.127], ["C", 0.5, 0.8333, 0.127], ["C", 0.5, 0.3333, 0.127], ["C", 0.6667, 0.6667, 0.127], ["C", 0.8333, 0.0, 0.127], ["C", 0.6667, 0.1667, 0.127], ["C", 0.8333, 0.5, 0.127], ["C", 0.0, 0.8333, 0.127], ["C", 0.0, 0.3333, 0.127], ["Si", 0.1667, 0.6667, 0.1694], ["Si", 0.3333, 0.0, 0.1694], ["Si", 0.1667, 0.1667, 0.1694], ["Si", 0.3333, 0.5, 0.1694], ["Si", 0.5, 0.8333, 0.1694], ["Si", 0.5, 0.3333, 0.1694], ["Si", 0.6667, 0.6667, 0.1694], ["Si", 0.8333, 0.0, 0.1694], ["Si", 0.6667, 0.1667, 0.1694], ["Si", 0.8333, 0.5, 0.1694], ["Si", 0.0, 0.8333, 0.1694], ["Si", 0.0, 0.3333, 0.1694], ["C", 1.0, 0.5, 0.1833], ["C", 0.1667, 0.8333, 0.1833], ["C", 0.0, 0.0, 0.1833], ["C", 0.1667, 0.3333, 0.1833], ["C", 0.3333, 0.6667, 0.1833], ["C", 0.3333, 0.1667, 0.1833], ["C", 0.5, 0.5, 0.1833], ["C", 0.6667, 0.8333, 0.1833], ["C", 0.5, 1.0, 0.1833], ["C", 0.6667, 0.3333, 0.1833], ["C", 0.8333, 0.6667, 0.1833], ["C", 0.8333, 0.1667, 0.1833], ["Si", 1.0, 0.5, 0.2258], ["Si", 0.1667, 0.8333, 0.2258], ["Si", 0.0, 0.0, 0.2258], ["Si", 0.1667, 0.3333, 0.2258], ["Si", 0.3333, 0.6667, 0.2258], ["Si", 0.3333, 0.1667, 0.2258], ["Si", 0.5, 0.5, 0.2258], ["Si", 0.6667, 0.8333, 0.2258], ["Si", 0.5, 1.0, 0.2258], ["Si", 0.6667, 0.3333, 0.2258], ["Si", 0.8333, 0.6667, 0.2258], ["Si", 0.8333, 0.1667, 0.2258], ["C", 0.1667, 0.6667, 0.2399], ["C", 0.3333, 0.0, 0.2399], ["C", 0.1667, 0.1667, 0.2399], ["C", 0.3333, 0.5, 0.2399], ["C", 0.5, 0.8333, 0.2399], ["C", 0.5, 0.3333, 0.2399], ["C", 0.6667, 0.6667, 0.2399], ["C", 0.8333, 0.0, 0.2399], ["C", 0.6667, 0.1667, 0.2399], ["C", 0.8333, 0.5, 0.2399], ["C", 0.0, 0.8333, 0.2399], ["C", 0.0, 0.3333, 0.2399], ["H", 0.1667, 0.6667, 0.2639], ["H", 0.3333, 0.0, 0.2639], ["H", 0.1667, 0.1667, 0.2639], ["H", 0.3333, 0.5, 0.2639], ["H", 0.5, 0.8333, 0.2639], ["H", 0.5, 0.3333, 0.2639], ["H", 0.6667, 0.6667, 0.2639], ["H", 0.8333, 0.0, 0.2639], ["H", 0.6667, 0.1667, 0.2639], ["H", 0.8333, 0.5, 0.2639], ["H", 0.0, 0.8333, 0.2639], ["H", 0.0, 0.3333, 0.2639], ["Si", 0.851, 0.6996, 0.7826], ["Si", 0.8103, 0.1291, 0.7186], ["Si", 0.2958, 0.7886, 0.8389], ["N", 0.819, 0.1138, 0.7582], ["N", 0.9764, 0.1563, 0.7035], ["N", 0.6577, 0.9725, 0.7075], ["N", 0.4172, 0.1261, 0.7029], ["N", 0.2481, 0.3471, 0.8487], ["N", 0.6994, 0.5911, 0.7595], ["N", 0.4756, 0.9877, 0.9609], ["N", 0.6402, 0.0449, 0.9054], ["N", 0.4617, 0.4839, 0.6549], ["N", 0.1049, 0.0745, 0.7453], ["Si", 0.8267, 0.9135, 0.8312], ["Si", 0.1314, 0.2239, 0.7254], ["Si", 0.9612, 0.6237, 0.839], ["Si", 0.3487, 0.5274, 0.8368], ["N", 0.7686, 0.5424, 0.8472], ["N", 0.5921, 0.3312, 0.7372], ["N", 0.4909, 0.3306, 0.8222], ["Si", 0.0786, 0.199, 0.8391], ["N", 0.5475, 0.6477, 0.7083], ["Si", 0.881, 0.454, 0.7846], ["Si", 0.5194, 0.5171, 0.8905], ["Si", 0.9977, 0.4789, 0.8941], ["N", 0.5319, 0.5228, 0.9622], ["N", 0.9725, 0.8436, 0.912], ["N", 0.5574, 0.8194, 0.7619], ["Si", 0.6578, 0.3666, 0.8287], ["N", 0.7012, 0.3787, 0.7914], ["N", 0.0287, 0.043, 0.9614], ["N", 0.245, 0.6406, 0.7489], ["N", 0.3432, 0.5357, 0.7975], ["N", 0.6485, 0.2976, 0.6537], ["Si", 0.2313, 0.727, 0.6747], ["Si", 0.0057, 0.0096, 0.9233], ["Si", 0.9835, 0.9057, 0.7295], ["Si", 0.9928, 0.1507, 0.6655], ["N", 0.309, 0.6487, 0.8561], ["N", 0.4289, 0.5834, 0.9107], ["N", 0.2759, 0.1105, 0.8593], ["Si", 0.1648, 0.4826, 0.9472], ["N", 0.0039, 0.4588, 0.9641], ["N", 0.8493, 0.6794, 0.962], ["N", 0.6864, 0.6187, 0.9101], ["N", 0.8455, 0.1644, 0.6515], ["Si", 0.6932, 0.6495, 0.8412], ["N", 0.9175, 0.467, 0.7471], ["N", 0.2945, 0.2954, 0.7052], ["N", 0.938, 0.5706, 0.9178], ["N", 0.1247, 0.3376, 0.7516], ["Si", 0.0463, 0.8721, 0.6661], ["Si", 0.0909, 0.5764, 0.7331], ["N", 0.1756, 0.8284, 0.6517], ["N", 0.2949, 0.9634, 0.7518], ["N", 0.7838, 0.5392, 0.7029], ["N", 0.5148, 0.5646, 0.8529], ["N", 0.9908, 0.8266, 0.7626], ["N", 0.4062, 0.8183, 0.9098], ["N", 0.0781, 0.6244, 0.6973], ["N", 0.3275, 0.1525, 0.9631], ["N", 0.3456, 0.1859, 0.6505], ["Si", 0.6052, 0.0609, 0.8289], ["N", 0.8944, 0.7049, 0.655], ["N", 0.1023, 0.2323, 0.8009], ["N", 0.4514, 0.9559, 0.8519], ["N", 0.1841, 0.3398, 0.9626], ["N", 0.9341, 0.4603, 0.6533], ["Si", 0.5356, 0.9193, 0.6779], ["Si", 0.4668, 0.9793, 0.8899], ["Si", 0.3638, 0.9575, 0.7864], ["Si", 0.478, 0.1587, 0.6664], ["N", 0.9321, 0.2017, 0.8597], ["N", 0.0142, 0.0104, 0.838], ["Si", 0.2569, 0.3631, 0.7794], ["Si", 0.8033, 0.8061, 0.8984], ["Si", 0.8262, 0.1368, 0.8956], ["N", 0.7574, 0.8049, 0.8629], ["N", 0.3221, 0.6275, 0.9625], ["N", 0.1619, 0.8404, 0.9577], ["Si", 0.3137, 0.3165, 0.6669], ["N", 0.6113, 0.8179, 0.9565], ["N", 0.7231, 0.9911, 0.8175], ["N", 0.316, 0.6461, 0.6562], ["N", 0.0027, 0.9995, 0.6522], ["N", 0.7019, 0.2376, 0.8432], ["N", 0.2387, 0.0016, 0.803], ["Si", 0.2971, 0.9523, 0.7137], ["N", 0.8792, 0.309, 0.9113], ["N", 0.3896, 0.3287, 0.7631], ["Si", 0.5806, 0.4072, 0.7709], ["Si", 0.3785, 0.2936, 0.8502], ["N", 0.9346, 0.3444, 0.8018], ["Si", 0.6342, 0.8188, 0.7266], ["Si", 0.1559, 0.9796, 0.7692], ["N", 0.1732, 0.1541, 0.9145], ["Si", 0.3287, 1.0, 0.9466], ["N", 0.8032, 0.823, 0.7214], ["Si", 0.477, 0.6366, 0.9467], ["Si", 0.3257, 0.6478, 0.8949], ["Si", 0.366, 0.6893, 0.776], ["Si", 0.4823, 0.64, 0.6714], ["N", 0.7876, 0.2687, 0.7037], ["Si", 0.4156, 0.2615, 0.7268], ["N", 0.5489, 0.0527, 0.7921], ["N", 0.1544, 0.2991, 0.6526], ["N", 0.1612, 0.5209, 0.9098], ["Si", 0.9185, 0.5846, 0.6766], ["N", 0.101, 0.8988, 0.7028], ["Si", 0.6904, 0.5464, 0.945], ["Si", 0.6626, 0.9875, 0.7798], ["N", 0.503, 0.0186, 0.6525], ["Si", 0.1967, 0.1933, 0.9514], ["Si", 0.762, 0.3924, 0.7238], ["Si", 0.981, 0.2459, 0.7775], ["Si", 0.8894, 0.3141, 0.8397], ["Si", 0.3155, 0.1586, 0.8955], ["N", 0.8565, 0.9977, 0.9082], ["N", 0.3649, 0.8479, 0.6977], ["Si", 0.8598, 0.4119, 0.9394], ["Si", 0.7066, 0.6324, 0.7208], ["N", 0.5986, 0.812, 0.6565], ["N", 0.9815, 0.4862, 0.8562], ["Si", 0.156, 0.9696, 0.8377], ["N", 0.9483, 0.621, 0.8005], ["N", 0.3657, 0.042, 0.9097], ["N", 0.4488, 0.3344, 0.888], ["N", 0.3264, 0.7902, 0.8014], ["N", 0.7787, 0.7583, 0.8101], ["Si", 0.5506, 0.9182, 0.9349], ["Si", 0.9951, 0.7343, 0.9366], ["N", 0.1274, 0.7921, 0.8478], ["N", 0.7018, 0.3863, 0.9569], ["Si", 0.8033, 0.2914, 0.6656]]}, "definitions": "The barrier for holes is the channel's valence edge less the insulator's, and that for electrons is the insulator's conduction edge less the channel's. By our own rule, the glass's valence edge passes over one filled level for every 20 anions, which in oxides usually puts it 0.2 to 0.7 eV under the highest, and with nitrogen can put it further. Its conduction edge passes over up to as many empty levels that are spread over fewer than ten atoms.", "run_times": ["r²SCAN and HSE06 on the channel's crystal (8 atoms): 8 s on 16 vCPUs (Intel Xeon).", "melt, quench and vibrations of the glass with PET-MAD, 6 runs (133 atoms): 1,193 to 2,616 s each on 4 vCPUs (AMD EPYC, Intel Xeon).", "r²SCAN relaxation of the glass in the DFT code, 4 runs (133 atoms): 79 to 290 s each on 16 vCPUs (AMD EPYC, Intel Xeon).", "levels of the glass in the DFT code, once with HSE06 and twice with dielectric-dependent PBE0, 4 runs (133 atoms): 159 to 554 s each on 16 vCPUs (AMD EPYC).", "r²SCAN relaxation of the glass in the DFT code, with no result, 2 runs: 426 to 489 s each on 16 vCPUs (AMD EPYC, Intel Xeon).", "melt and quench of the insulator on the channel with PET-MAD, 10 runs (302 atoms): 826 to 3,247 s each on 16 vCPUs (AMD EPYC, Intel Xeon).", "r²SCAN relaxation of the stack in the DFT code, 10 runs (398 atoms): 139 to 497 s each on 16 vCPUs (AMD EPYC, Intel Xeon)."]}